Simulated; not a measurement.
{"formula": "BaWS4", "space_group": "I4_1/a", "property": "band gap", "method": {"name": "HSE06, without phonons or spin–orbit coupling, but for the values that name the coupling", "program": "dft", "known_error": "In our tests on 150 semiconductors to which it gave 1 to 4 eV, HSE06 missed the measured gap by 0.3 eV on average, and was up to about 1 eV too narrow in ionic ones."}, "notes": ["HSE06's band edges were sought on its k-mesh, at points where the ground state's bands lie at or near their edges, and where its own levels pointed to a narrower gap. So a place that symmetry doesn't fix is usually taken from those bands, and is only rough.", "The change that spin–orbit coupling makes to the gap is from HSE06 made self-consistent with it.", "Coordinates of k are in the reciprocal axes of the conventional cell."], "values": {"band_gap_eV": 2.27, "gap_type": "indirect", "valence_top_at": "near k = (0.1, 0.19, 0)", "conduction_bottom_at": "Γ", "least_direct_gap_eV": 2.34, "least_direct_gap_at": "near k = (0.02, 0.09, 0)", "band_gap_with_spin_orbit_eV": 2.27, "least_direct_gap_with_spin_orbit_eV": 2.34}, "structure": {"origin_choice": 2, "cell": {"a": 6.47, "c": 16.149}, "sites": [["Ba", "4a", 0, 0.25, 0.125], ["W", "4b", 0, 0.25, 0.625], ["S", "16f", 0.1123, 0.0042, 0.2975]], "relaxed_in": "r²SCAN+rVV10", "starting_structure": "a calculated one from the Open Quantum Materials Database"}, "ground_state": {"method": "r²SCAN+rVV10", "program": "dft", "energy_above_hull_meV_per_atom": 102, "band_gap_eV": 1.73, "band_gap_with_spin_orbit_eV": 1.73, "magnetic_order": "none"}, "notes_on_the_results": {"notes": ["At their nearest, the two edges' k-points lie 0.21 Å⁻¹ apart."]}, "run_times": {"this_property": ["HSE06 single point with band energies, 2 runs (12 atoms): 14 s (32 k-points, bands at 4 k-points) and 20 s (16 k-points, bands at 2 k-points) on 16 vCPUs (Intel Xeon).", "HSE06+SOC single point with band energies (12 atoms, 16 k-points, bands at 2 k-points): 99 s on 16 vCPUs (Intel Xeon).", "Together these used 35 vCPU-minutes."]}}